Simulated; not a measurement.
{"formula": "AgHg2AlSe4", "space_group": "I-42m", "property": "Pockels effect", "method": {"name": "r²SCAN perturbation theory for χ⁽²⁾, the Raman tensors and the Born charges, and r²SCAN+rVV10 finite displacements for the vibrations at Γ, in a clamped cell at 0 K and at low optical frequency", "program": "The DFT code, with our own scripts for combining those by Veithen, Gonze and Ghosez's formula", "known_error": "The error of these figures isn't known, since our tests against measurement counted no such run."}, "notes": ["The values leave out spin–orbit coupling.", "The remaining notes are on the crystal's structure and ground state.", "r²SCAN+rVV10 puts Cu's and Ag's filled d levels too high, so such a compound's gap is typically 0.6 to 1.1 eV too narrow, and can close."], "values": {"largest_r_pm_per_V": null, "largest_n3r_pm_per_V": null, "largest_n3r_over_the_permittivity_along_the_field_pm_per_V": null}, "structure": {"cell": {"a": 6.065, "c": 11.549}, "sites": [["Ag", "2a", 0, 0, 0], ["Hg", "4d", 0, 0.5, 0.25], ["Al", "2b", 0, 0, 0.5], ["Se", "8i", 0.233, 0.233, 0.3857]], "relaxed_in": "r²SCAN+rVV10", "starting_structure": "a calculated one from the Alexandria database"}, "ground_state": {"method": "r²SCAN+rVV10", "program": "dft", "energy_above_hull_meV_per_atom": 17, "magnetic_order": "none"}, "notes_on_the_results": {"notes": ["This run failed a check, so its figures are only in these notes, as calculated, and aren't given as values. In r²SCAN+rVV10 the least direct gap is only 0.43 eV, under our limit of 0.7 eV, below which a response of third order depends strongly on the gap, and may not be converged. A polar vibration, at 13 cm⁻¹, is too near zero to tell whether the crystal would distort, since for such a vibration a real frequency under 20 cm⁻¹ can't be told from an imaginary one. That vibration's kinetic energy is 37% Hg, 36% Ag and 26% Se. The polar vibrations' springs are so weak, above all that of the one at 13 cm⁻¹, that an error of 0.06 eV/Å² in the force constants could change the result by more than a quarter.", "The electrons' response keeps r²SCAN's own gap, which is about 0.5 eV on its k-mesh, though a mesh can miss the band edges. The cell is clamped, as above its acoustic resonances, so the part that a piezoelectric strain adds is left out.", "r in pm/V, with its electrons' and its ions' parts in brackets, and x, y and z along a, b and c: r₄₁ = +20.3 (+5.23, +15.1), r₆₃ = +7.41 (+5.21, +2.20), and symmetry gives the rest.", "The largest coefficient for any polarisation of the light and direction of the field is 20.7 pm/V, for light polarised at θ = 46° from z and φ = 45° from x, and a field at θ = 79° from z and φ = 45° from x. The clamped permittivity along that field is 23.5.", "Of that coefficient, taken as positive, the electrons give +5.64 pm/V and the ions +15.0. The ions' largest parts come from the vibrations at 13 cm⁻¹ (+9.50 pm/V, with its kinetic energy 37% on Hg, 36% on Ag and 26% on Se), 46 cm⁻¹ (+3.15 pm/V, with 73% on Hg and 21% on Se) and 112 cm⁻¹ (+2.88 pm/V, with 37% on Se, 36% on Ag and 22% on Hg). An error of 0.06 eV/Å² in the force constants could change the largest r by up to about 7.76 pm/V.", "The electrons' refractive index n at low frequency is 2.995 for light polarised across c and 2.987 along it. A field E changes the refractive index n by −n³rE/2.", "The product n³r reaches 554 pm/V, for about the same light and field as r.", "The ratio of n³r to the clamped permittivity along the field reaches 24.7 pm/V, for light polarised at θ = 49° from z and φ = 45° from x, and a field at θ = 53° from z and φ = 45° from x. There n is 2.992, the clamped permittivity is 20.2, and r is 18.6 pm/V, of which the electrons give +5.92 pm/V and the ions +12.7. The ions' largest parts come from the vibrations at 13 cm⁻¹ (+7.65 pm/V, with its kinetic energy 37% on Hg, 36% on Ag and 26% on Se) and 46 cm⁻¹ (+2.54 pm/V, with 73% on Hg and 21% on Se). An error of 0.06 eV/Å² in the force constants could change the r in the largest n³r over the permittivity by up to about 6.26 pm/V."]}, "run_times": {"this_property": ["r²SCAN DFPT Raman tensors and χ⁽²⁾ with their ground state (8 atoms, 4×4×4 k-mesh, 7×7×7 k-mesh for the density and further k-points of its own for the field's response): 14 min on 16 vCPUs (AMD EPYC).", "r²SCAN+rVV10 finite-difference Γ-point phonons with their ground state, 2 runs (8 atoms): 76 s (200 k-points) and 5.0 min (800 k-points) on 16 vCPUs (AMD EPYC).", "r²SCAN DFPT permittivity and Born charges with their ground state (8 atoms, 200 k-points, further k-points of its own for the field's response): 31 s on 16 vCPUs (AMD EPYC).", "Together these used 5.5 vCPU-hours."]}}